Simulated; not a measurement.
{"formula": "ThOSe", "space_group": "P4/nmm", "property": "point defect", "of": {"defect": "Se on O's site"}, "method": {"name": "r²SCAN supercell at one k-point, searched from several starting structures in PBEsol, corrected for its size, and set against HSE06's band edges", "program": "VASP 6.6.1, with our DFT code for the band edges and the permittivity, and pydefect 0.10.1 for the correction", "known_error": "This sort of defect wasn't checked systematically, but donors' levels deeper than 0.1 eV were 0.4 eV from measured ones on average, and anion vacancies' 0.6 eV, and localised holes were up to 0.8 eV too deep; formation energies were 0.5 eV off for Schottky and Frenkel pairs, nearly all in halides, and a like calculation of neutral oxygen vacancies was 0.8 eV off."}, "notes": ["Charges from +2 to −2 were calculated, in a supercell of 48 atoms whose images lie 10.7 Å apart. There, at one mean-value k-point, away from Γ, VASP relaxed 16 defect structures with PBEsol, and then, with r²SCAN, the best at each charge that the defect held. A relaxation stops, often at its first step in the second functional, once it is predicted to gain under 4 meV more in the first or 8 meV in the second, and that gain is counted. One that runs out of steps may have up to 50 meV left. The size correction (after Kumagai and Oba) uses a static permittivity of 22 to 26 by axis.", "O₂ is taken as no richer than at 1000 K and 1 bar, and all else is at 0 K.", "The remaining notes are on the crystal's structure and ground state.", "The gap in r²SCAN is typically 20 to 30% too narrow, by our tests.", "With spin–orbit coupling a gap in r²SCAN is usually too narrow, so it needn't be nearer the real one than the gap without."], "caution": "Some of these results are doubtful; see the notes after them.", "structure": {"origin_choice": 2, "cell": {"a": 4.038, "c": 7.071}, "sites": [["Th", "2c", 0.25, 0.25, 0.1876], ["O", "2a", 0.75, 0.25, 0], ["Se", "2c", 0.25, 0.25, 0.6384]], "relaxed_in": "r²SCAN", "starting_structure": "a measured one from the Crystallography Open Database"}, "values": {"host_band_gap_eV": 1.61, "stable_charges": [1, 0], "transition_levels": [{"charges": "+1/0", "above_valence_band_eV": 0.03, "below_conduction_band_eV": 1.58}], "formation_energy_with_fermi_level_at_valence_band_top_eV": {"+1": 2.58, "0": 2.61}, "formation_energy_with_fermi_level_in_mid_gap_eV": 2.61, "growth_for_these_energies": {"favours_the_defect": "most", "chemical_potentials_from_elements_at_0_K_eV": {"Se": -0.24, "O": -3.82}, "in_equilibrium_with": ["solid ThSe₂ (structure by analogy)"]}, "opposite_growth": {"chemical_potentials_from_elements_at_0_K_eV": {"Se": 0.0, "O": -2.91}, "in_equilibrium_with": ["solid ThO₂ from the Materials Project"], "adds_to_formation_energy_eV": 0.67}, "unpaired_electrons": {"+1": 1, "0": 0}}, "ground_state": {"method": "r²SCAN", "program": "our DFT code", "energy_above_hull_meV_per_atom": 0, "magnetic_order": "none"}, "notes_on_the_results": {"notes": ["Aligned by the mean electrostatic potential, HSE06's valence-band top lies 0.28 eV below r²SCAN's, and its conduction-band bottom 0.09 eV above r²SCAN's, whose gap is 1.24 eV with the supercell's settings. These values leave out spin–orbit coupling, which narrows the ground state's gap by 0.20 eV. Unless it is said below, a deep level stays put while those edges move, so its depth changes by that edge's shift.", "At the level (+1/0) the hole is localised on a pair of Se that were 3.30 Å apart, though it is at the point of spreading. Its energy is taken from the orbital that it empties, in the distorted cell with that orbital filled, since r²SCAN would spread it out, and moves with the valence-band top from r²SCAN to HSE06. In our tests holes that spread this far over their neighbours came out 0.2 to 0.3 eV too deep in a cell of the usual size.", "At a charge of 0, it has 4 Th at 2.72 Å, 4 O at 2.96 Å and 4 Se at 3.30 Å, where O had 4 Th at 2.42 Å, 4 O at 2.86 Å and 4 Se at 3.26 Å. At a charge of +1 the defect has the localised hole. It is shared by two Se, which close from 3.30 to 3.06 Å and hold 27% and 15% of its orbital.", "Much of the conduction-band bottom lies on Th, whose 5f levels r²SCAN misplaces, so the defect's levels are less sure than usual.", "These further numbers aren't settled. The distortion that traps the hole costs 0.43 eV, so that its light would peak at 1.15 eV.", "At a charge of +1 the hole is no deeper than so loose a carrier can come out too deep, so it may not be localised at all. The level (+1/0) lies so near the valence-band top that the charge +1 may not be stable. An electron that might trap itself beside it wasn't sought. Only the nearest neighbours are listed, so longer bonds may be left out."]}, "run_times": {"this_property": ["Our DFT code, r²SCAN single point (6 atoms, 72 k-points): 6 s on 4 vCPUs (AMD EPYC).", "Our DFT code, HSE06 single point (6 atoms, 128 k-points): 35 s on 16 vCPUs (AMD EPYC).", "Our DFT code, r²SCAN single point with band energies (6 atoms, 144 k-points, bands at 4 k-points): 7 s on 4 vCPUs (AMD EPYC).", "Our DFT code, r²SCAN DFPT Γ-point phonons, permittivity and Born charges with their ground state (6 atoms, 192 k-points, further k-points of its own for the field's response): 34 s on 16 vCPUs (AMD EPYC).", "pydefect, finite-size charge corrections, 19 runs: 2 to 4 s each on 4 vCPUs (AMD EPYC), summing to 46 s.", "Its runs, timed or not, include those on the perfect crystal, and any on an element, but not those behind its hull of competing phases."]}}